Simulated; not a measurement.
{"step": "H in the O vacancy → the vacancy + H on a nearby anion, in a cell of charge +1", "site": "a vacancy of O", "place": "0.1 Å into the amorphous HfO₂ from interface 2, the first interface of SiO₂ with HfO₂", "stack": "HfO₂/SiO₂ on Si(110)", "series": ["the step H in the O vacancy → the vacancy + H on a nearby anion, in a cell of charge +1, at the O vacancy of amorphous HfO₂ in a stack of HfO₂/SiO₂ on Si(110), by its depth at interface 2, the first interface of SiO₂ with HfO₂"], "model": "The clean cell has 290 atoms and is 10.9 × 11.5 Å in the plane. It repeats 15 Å of Si, 5 Å of amorphous SiO₂, 10 Å of amorphous HfO₂ and 5 Å of amorphous SiO₂, with no vacuum. The cell is a periodic stack of 15 Å of Si(110), at its own r²SCAN lattice in the plane, and 10 Å of amorphous HfO₂, of about 8.9 g/cm³, with 5 Å of amorphous SiO₂ between them on each side. The channel's two faces have 20 Si–O and 4 Si–H bonds. The film has just enough oxygen to close every shell. The learned potentials NEP89 and PET-MAD melted the film and cooled it over about 160 ps, with restraints that kept the faces' chosen bonds, the layers and a small dipole, and kept it from crystallising. It was chosen from several such quenches for a clean gap and a weak field in the channel, in r²SCAN. r²SCAN made and undid 24 defects in it, to let it settle, and relaxed its atoms and its period. A real interface has many local structures, and this is only one model.", "method": "Plane-wave PAW DFT in our DFT code, with waves that fade out about a cutoff of 510 eV and end at 561, the one k-point (¼, ¼, ¼) and 0.01 eV of Gaussian smearing. A model of springs sketched routes for this step, with its possible partners and the sides from which they meet. A learned potential followed those, and proposed 4 routes. The meta-GGA r²SCAN took a single point at each one's top, and relaxed the ends of the lowest 3, with all atoms free in a fixed lattice. It ran a climbing-image nudged elastic band of five inner images on 2 of them, and the one with about the lowest top is given, with a preference for the named bonds and for low ends. The screened hybrid HSE06 then relaxed that route's ends and band again. The values in the double range-separated hybrid HISS are single points on HSE06's structures. A charge's periodic images are removed by this study's own solution of Komsa and Pasquarello's model for layered dielectrics. A band edge is the bulk's in the same functional, lined up by the potential in its layer. Every functional's start, top and end were solved with a search for lower electronic states. This is one step at one site of one model, and another mechanism can be lower. The energies have no vibrations, tunnelling or temperature.", "known_errors": "Against 10 measured activation energies of H₂'s reaction with dangling bonds and of the H's loss, with zero-point terms, HSE06 was 0.35 eV off on average (16% of their size). That missed our marks, but beat predicting no change between like cases. The others' mean misses were: HISS 0.36 eV (17%), r²SCAN 0.39 eV (18%). At the Si and Ge of a channel, its barriers counted from H₂ in the gas were on average 0.33 eV too low (21%), and its energies to free an H atom 0.48 eV too high (18%). Some of the measured barriers count from H₂ dissolved in the oxide, which could move that first error by 0.1 eV (6%) either way. Those are all in Si, SiGe, SiC or SiO₂, and no other material's, passivant's or step's energy was checked. In 162 cases drawn at random, a wider search from another seed found a top over 0.1 eV lower in r²SCAN for 11, by up to 1.05 eV (65% of its barrier). In 124 cases, VASP's r²SCAN barrier on the same structures differed by 0.01 eV on average (0.9%).", "notes": ["In HSE06 and r²SCAN the program warned that an end may lie above its minimum, which would make the barrier from it too low.", "In r²SCAN the path dips at least 0.06 eV under its end on that side of the top, so the barrier from that dip is higher.", "The two paths differ in whether O174–Hf241 changes, so some of the functionals' spread may come from that."], "conventions": "The reaction energy is the end's less the start's. Each is this route's own local minimum, with the reactants or the products side by side, and their lowest form can lie well under it. Atoms keep their numbers in the clean stack, but for added ones and the site's own H, which follow those, and z runs across the layers. Each near atom is given in one periodic image, so a bond may cross the cell's edge. An IAO charge is an atom's charge in our DFT code's intrinsic atomic orbitals. This thin cell's gap is wider than the bulk's, so it can hold a carrier on atoms that it would leave in a thick layer.", "bonds_in_HSE06": {"broken": ["Si142–H291", "Hf275–O284"], "formed": ["O252–H291"]}, "barrier_eV": {"HSE06": 3.52, "HISS": 3.83, "r²SCAN": 3.48}, "reverse_barrier_eV": {"HSE06": 1.16, "HISS": 1.28, "r²SCAN": 1.05}, "reaction_energy_eV": {"HSE06": 2.36, "HISS": 2.55, "r²SCAN": 2.43}, "agreement_of_the_functionals": {"spread_of_the_barrier": "0.35 eV, or 10% of HSE06's barrier", "all_give_the_reaction_energy_one_sign": true}, "paths": {"HSE06": {"distance_along_it_angstrom": [0.0, 0.87, 1.78, 3.17, 3.91, 5.31, 5.57], "uncorrected_energy_eV": [0.0, 0.5, 3.5, 2.31, 2.2, 2.25, 2.24], "lengths_angstrom": {"Si142–H291": [1.48, 1.49, 1.65, 2.45, 2.5, 2.45, 2.45], "O252–H291": [2.53, 2.21, 1.24, 0.97, 0.97, 0.98, 0.98], "Hf275–O284": [2.32, 2.3, 2.33, 2.35, 2.34, 3.47, 3.54]}}, "r²SCAN": {"distance_along_it_angstrom": [0.0, 0.96, 1.82, 2.81, 4.12, 5.16, 6.21], "uncorrected_energy_eV": [0.0, 0.64, 3.45, 2.49, 2.25, 2.36, 2.31], "lengths_angstrom": {"Si142–H291": [1.48, 1.49, 1.66, 2.39, 2.5, 2.45, 2.46], "O174–Hf241": [2.9, 2.91, 2.92, 2.94, 2.92, 2.78, 2.58], "O252–H291": [2.53, 2.15, 1.24, 0.97, 0.98, 0.98, 0.98], "Hf275–O284": [2.31, 2.28, 2.32, 2.35, 2.32, 3.18, 3.55]}}}, "hydrogen's_vibrations_in_r²SCAN": {"moving_atoms_with_all_others_held": ["H291"], "harmonic_modes_per_cm": {"start": [815, 885, 2208], "top": ["1376i", 700, 1847], "end": [499, 1130, 3413]}, "zero_point_energy_to_add_eV": {"barrier": {"H": -0.084, "D": -0.06}, "reverse_barrier": {"H": -0.155, "D": -0.109}, "reaction_energy": {"H": 0.07, "D": 0.05}}}, "rates": {"about": "Estimates as (kT/h) exp(−barrier/kT), with any zero-point term above, and with no entropy or tunnelling. They are for atoms that already lie as at that end, so the supply of a reactant isn't in them. A barrier under 0.15 eV has none, nor has a path with no top between its ends, or an end that is held or that lies over a dip. The isotope ratio is from the harmonic partition functions of the modes above. An error of 0.1 eV is a factor of 18 at 125 °C, and of 6 at 400 °C.", "forward at 125 °C": {"log10_per_second": {"HSE06": -30.6, "HISS": -34.5, "r²SCAN": -30.1}, "spread_in_decades": 4.4, "rate_over_that_with_D_for_every_moving_H": 2.1}, "forward at 400 °C": {"log10_per_second": {"HSE06": -12.6, "HISS": -14.9, "r²SCAN": -12.3}, "spread_in_decades": 2.6, "rate_over_that_with_D_for_every_moving_H": 1.7}, "reverse at 125 °C": {"log10_per_second": {"HSE06": 0.2, "HISS": -1.3, "r²SCAN": 1.6}, "spread_in_decades": 2.9, "rate_over_that_with_D_for_every_moving_H": 4.1}, "reverse at 400 °C": {"log10_per_second": {"HSE06": 5.6, "HISS": 4.7, "r²SCAN": 6.4}, "spread_in_decades": 1.7, "rate_over_that_with_D_for_every_moving_H": 2.4}}, "electrons_in_HSE06": {"gap of Si, eV": 1.13, "start": {"iao_charges": {"H291": -0.2, "Si142": 1.52, "Hf275": 1.69, "Hf274": 1.53, "O252": -0.91}}, "top": {"iao_charges": {"H291": 0.25, "Si142": 1.06, "Hf275": 1.67, "Hf274": 1.52, "O252": -0.83}, "localised orbitals over the valence edge of Si": [{"eV": -1.09, "spin": "both", "filling": 1.0, "largest_shares": {"Si142": 0.2, "H291": 0.14, "O252": 0.09, "O284": 0.04}}, {"eV": 2.18, "spin": "both", "filling": 0.0, "largest_shares": {"Hf274": 0.27, "Hf234": 0.2, "O267": 0.05, "O146": 0.05}}]}, "end": {"iao_charges": {"H291": 0.43, "Si142": 0.94, "Hf275": 1.6, "Hf274": 1.51, "O252": -0.75}, "localised orbitals over the valence edge of Si": [{"eV": -1.6, "spin": "both", "filling": 1.0, "largest_shares": {"Si142": 0.41, "O284": 0.12}}, {"eV": 2.21, "spin": "both", "filling": 0.0, "largest_shares": {"Hf274": 0.28, "Hf234": 0.18, "O267": 0.06}}]}}, "ends_in_HSE06": {"start": [{"atom": "H291", "bonds_angstrom": {"Si142": 1.476}}, {"atom": "Si142", "bonds_angstrom": {"H291": 1.476, "O252": 1.609, "O284": 1.639, "O288": 1.657}, "bond_angles_degrees": [104.0, 109.2, 109.9, 110.0, 110.6, 112.9]}, {"atom": "Hf275", "bonds_angstrom": {"O163": 1.949, "O174": 1.99, "O242": 2.048, "O219": 2.1, "O286": 2.278, "O284": 2.319}}, {"atom": "Hf274", "bonds_angstrom": {"O242": 1.965, "O132": 1.987, "O287": 2.018, "O267": 2.057, "O146": 2.167, "O123": 2.437}}, {"atom": "O252", "bonds_angstrom": {"Si142": 1.609, "Si277": 1.626}, "bond_angles_degrees": [132.9]}], "end": [{"atom": "H291", "bonds_angstrom": {"O252": 0.975}}, {"atom": "Si142", "bonds_angstrom": {"O284": 1.616, "O288": 1.677, "O252": 1.928, "Hf275": 3.228}, "bond_angles_degrees": [87.3, 94.9, 100.0, 104.8, 106.6, 149.8]}, {"atom": "Hf275", "bonds_angstrom": {"O163": 1.969, "O242": 2.023, "O174": 2.031, "O219": 2.06, "O286": 2.226, "Si142": 3.228}}, {"atom": "Hf274", "bonds_angstrom": {"O242": 1.971, "O132": 1.991, "O287": 2.014, "O267": 2.063, "O146": 2.182, "O123": 2.606}}, {"atom": "O252", "bonds_angstrom": {"H291": 0.975, "Si277": 1.713, "Si142": 1.928}, "bond_angles_degrees": [111.2, 113.6, 132.3]}]}, "near_atoms_in_HSE06_angstrom": {"start": {"H291": [-0.54, -0.15, 1.37], "O252": [1.32, 0.52, -0.21], "Si142": [0.78, 0.51, 1.31], "Si277": [2.26, -0.5, -1.06], "O152": [1.38, -1.83, -1.4], "H106": [0.34, -0.48, -2.71], "O284": [0.48, 2.04, 1.8], "O288": [1.84, -0.29, 2.3], "O223": [-1.09, -2.79, 0.5], "O167": [-2.79, -1.3, -0.73], "O163": [-1.53, 2.79, -0.18], "O161": [3.41, -0.98, -0.02], "Hf275": [-1.74, 2.72, 1.75], "O105": [2.83, 0.31, -2.33], "Si136": [-1.45, 2.92, -1.77], "O103": [0.08, 2.84, -2.4], "O99": [-2.26, 1.68, -2.49], "O177": [-0.19, -2.32, 3.0], "Si137": [-1.31, -3.03, 2.1], "O286": [-3.59, 1.4, 1.57], "O242": [-1.97, 1.46, 3.35], "Hf184": [1.27, 3.51, 3.14], "O287": [0.82, 1.98, 4.47], "O219": [-0.66, 3.93, 3.09], "Hf274": [-0.89, 1.0, 4.92], "O267": [0.19, -0.73, 5.12], "O146": [-2.36, -0.57, 4.73]}, "top, those over 0.1 Å from the start": {"H291": [0.0, 0.0, 0.0], "O252": [1.14, 0.42, -0.25], "Si142": [0.62, 0.47, 1.45]}, "end, those over 0.1 Å from the start": {"H291": [0.8, 1.28, -0.79], "O252": [1.09, 0.51, -0.26], "Si142": [0.72, 0.78, 1.61], "O284": [1.61, 2.12, 1.74], "O288": [1.67, -0.44, 2.27], "O161": [3.29, -0.9, 0.01], "Hf275": [-1.89, 2.68, 1.77], "O105": [2.75, 0.38, -2.31], "O103": [0.08, 2.76, -2.34], "O177": [-0.3, -2.5, 3.11], "Si137": [-1.36, -3.13, 2.08], "O286": [-3.61, 1.3, 1.5], "O242": [-2.28, 1.71, 3.5], "Hf184": [1.41, 3.52, 3.12], "O219": [-0.56, 3.78, 2.9], "Hf274": [-0.95, 1.03, 4.8], "O146": [-2.38, -0.59, 4.48]}}, "other_routes_in_r²SCAN": ["Its top lies 0.43 eV over the given one's."], "run_times": ["r²SCAN relaxation in our DFT code (290 atoms): 198 s on 16 vCPUs (AMD EPYC).", "r²SCAN single point with a search for lower states in our DFT code, 4 runs (290 atoms): 184 to 532 s each on 32 vCPUs (AMD EPYC, Intel Xeon).", "sketches of the reaction's routes from a model of springs: 6 s on 2 vCPUs (AMD EPYC).", "searches for saddles and their ends with a learned potential, and not DFT (290 atoms): 70 s on one shared H100.", "r²SCAN single point in our DFT code, 4 runs (290 atoms): 98 to 317 s each on 16 vCPUs (Intel Xeon).", "r²SCAN relaxation of a reaction's end in our DFT code, 6 runs (290 atoms): 254 to 719 s each on 16 vCPUs (AMD EPYC, AMD EPYC 9755, Intel Xeon).", "r²SCAN elastic band in our DFT code, 2 runs (290 atoms): 967 to 1,682 s each on 32 vCPUs (AMD EPYC, AMD EPYC 9755).", "HSE06 relaxation in our DFT code (290 atoms): 464 s on 32 vCPUs (AMD EPYC).", "HSE06 single point with a search for lower states in our DFT code (290 atoms): 86 s on one H200.", "HSE06 relaxation of a reaction's end in our DFT code, 2 runs (290 atoms): 350 to 386 s each on 32 vCPUs (AMD EPYC).", "HSE06 elastic band in our DFT code (290 atoms): 190 s on one H100.", "HSE06 single point with a search for lower states in our DFT code, 3 runs (290 atoms): 72 to 96 s each on one H100.", "HISS single point with a search for lower states in our DFT code, 3 runs (290 atoms): 92 to 106 s each on one H100.", "HISS single point with a search for lower states in our DFT code (290 atoms): 100 s on one H200.", "r²SCAN displacements of hydrogen in our DFT code, 3 runs (290 atoms): 366 to 1,022 s each on 16 vCPUs (AMD EPYC, Intel Xeon)."]}